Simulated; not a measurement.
{"series": "HCl splitting across the bonds of amorphous silicon oxycarbide with 9% C and no H", "what_changes": "the bond", "about": "These values are gathered from the members' own records, and the series may have further members that aren't given here. A pair of members is compared in the methods that have both. The methods disagree on it if two put it in opposite orders, each by more than any stated margin, and it's otherwise too close to tell if one is within that margin. Signs are counted likewise. A percentage is null where the mean size is within the margin. Agreement between methods doesn't show that they're right.", "quantities": [{"quantity": "the lowest top over the free gas, in eV", "methods_and_checks": ["Plane-wave PAW DFT in VASP 6.6.1, at Γ, in periodic amorphous cells with no surface, which a learned potential quenched or annealed and DFT relaxed. The learned potential PET-MAD searched the bonds, and r²SCAN+rVV10 repeated a few. The other methods are single points at its structures. A molecule H–Y splits across a bond M–X, to give M–Y and X–H. It reacts, with no second one to help it, and energies have no zero-point term. A top is a path's highest saddle, and its barrier counts from the lowest minimum found before it, inside the film. A lowest value is among the few bonds that DFT repeated, and a typical one is a mean over about three near the potential's median. Energies over the free gas include the strain of making room in a cell of fixed volume, which a surface would spare, and which can outweigh the bonds' own energies in a dense film or for a large molecule. At a metal, Y usually ends among several cations, of which M is only one and needn't be the nearest, so a film's different bonds can give much the same products. In a silicate X may have no second Si, so that the reaction there cuts no bridge between two Si. These reactions missed our thin check against measurements: the lowest energies of reaction were about 1.1 eV (530%) too low, the measured ones lay between our lowest and typical ones, and one of three orders was wrong. In small molecules all four functionals put such tops about 0.2 eV (15%) under CCSD(T)'s, so their agreement doesn't bound the error. A typical value is also unsure by about 0.2 eV (11 to 27%), from the choice of bonds. In films with a metal, a harder search moved values by up to 0.4 eV (about half their size), and a large molecule's typical ones by far more."], "members": [{"member": "Si–C", "r²SCAN+rVV10": 1.11, "r²SCAN": 1.4, "rev-vdW-DF2": 1.19, "PBE0-D3(BJ)": 1.2}, {"member": "Si–O", "r²SCAN+rVV10": 0.11, "r²SCAN": 0.35, "rev-vdW-DF2": 0.11, "PBE0-D3(BJ)": 0.13}], "agreement": {"margin": 0.1, "all methods": {"on_each_member's_sign": {"agree": 2, "disagree": 0}, "on_each_pair's_order": {"agree": 1, "disagree": 0}}, "r²SCAN against r²SCAN+rVV10": {"on_each_member's_sign": {"agree": 2, "disagree": 0}, "on_each_pair's_order": {"agree": 1, "disagree": 0}, "mean_difference": 0.265, "mean_absolute_difference_as_percent_of_the_mean_size": 43.4, "mean_absolute_difference_in_changes_between_members_as_percent_of_their_mean_size": 5.0}, "rev-vdW-DF2 against r²SCAN+rVV10": {"on_each_member's_sign": {"agree": 2, "disagree": 0}, "on_each_pair's_order": {"agree": 1, "disagree": 0}, "mean_difference": 0.04, "mean_absolute_difference_as_percent_of_the_mean_size": 6.6, "mean_absolute_difference_in_changes_between_members_as_percent_of_their_mean_size": 8.0}, "PBE0-D3(BJ) against r²SCAN+rVV10": {"on_each_member's_sign": {"agree": 2, "disagree": 0}, "on_each_pair's_order": {"agree": 1, "disagree": 0}, "mean_difference": 0.055, "mean_absolute_difference_as_percent_of_the_mean_size": 9.0, "mean_absolute_difference_in_changes_between_members_as_percent_of_their_mean_size": 7.0}}}, {"quantity": "the barrier at the bond with the lowest top, in eV", "methods_and_checks": ["Plane-wave PAW DFT in VASP 6.6.1, at Γ, in periodic amorphous cells with no surface, which a learned potential quenched or annealed and DFT relaxed. The learned potential PET-MAD searched the bonds, and r²SCAN+rVV10 repeated a few. The other methods are single points at its structures. A molecule H–Y splits across a bond M–X, to give M–Y and X–H. It reacts, with no second one to help it, and energies have no zero-point term. A top is a path's highest saddle, and its barrier counts from the lowest minimum found before it, inside the film. A lowest value is among the few bonds that DFT repeated, and a typical one is a mean over about three near the potential's median. Energies over the free gas include the strain of making room in a cell of fixed volume, which a surface would spare, and which can outweigh the bonds' own energies in a dense film or for a large molecule. At a metal, Y usually ends among several cations, of which M is only one and needn't be the nearest, so a film's different bonds can give much the same products. In a silicate X may have no second Si, so that the reaction there cuts no bridge between two Si. These reactions missed our thin check against measurements: the lowest energies of reaction were about 1.1 eV (530%) too low, the measured ones lay between our lowest and typical ones, and one of three orders was wrong. In small molecules all four functionals put such tops about 0.2 eV (15%) under CCSD(T)'s, so their agreement doesn't bound the error. A typical value is also unsure by about 0.2 eV (11 to 27%), from the choice of bonds. In films with a metal, a harder search moved values by up to 0.4 eV (about half their size), and a large molecule's typical ones by far more."], "members": [{"member": "Si–C", "r²SCAN+rVV10": 1.45, "r²SCAN": 1.47, "rev-vdW-DF2": 1.46, "PBE0-D3(BJ)": 1.5}, {"member": "Si–O", "r²SCAN+rVV10": 0.66, "r²SCAN": 0.65, "rev-vdW-DF2": 0.62, "PBE0-D3(BJ)": 0.67}], "agreement": {"margin": 0.1, "all methods": {"on_each_member's_sign": {"agree": 2, "disagree": 0}, "on_each_pair's_order": {"agree": 1, "disagree": 0}}, "r²SCAN against r²SCAN+rVV10": {"on_each_member's_sign": {"agree": 2, "disagree": 0}, "on_each_pair's_order": {"agree": 1, "disagree": 0}, "mean_difference": 0.005, "mean_absolute_difference_as_percent_of_the_mean_size": 1.4, "mean_absolute_difference_in_changes_between_members_as_percent_of_their_mean_size": 3.8}, "rev-vdW-DF2 against r²SCAN+rVV10": {"on_each_member's_sign": {"agree": 2, "disagree": 0}, "on_each_pair's_order": {"agree": 1, "disagree": 0}, "mean_difference": -0.015, "mean_absolute_difference_as_percent_of_the_mean_size": 2.4, "mean_absolute_difference_in_changes_between_members_as_percent_of_their_mean_size": 6.3}, "PBE0-D3(BJ) against r²SCAN+rVV10": {"on_each_member's_sign": {"agree": 2, "disagree": 0}, "on_each_pair's_order": {"agree": 1, "disagree": 0}, "mean_difference": 0.03, "mean_absolute_difference_as_percent_of_the_mean_size": 2.8, "mean_absolute_difference_in_changes_between_members_as_percent_of_their_mean_size": 5.1}}}, {"quantity": "the lowest energy of reaction, in eV", "methods_and_checks": ["Plane-wave PAW DFT in VASP 6.6.1, at Γ, in periodic amorphous cells with no surface, which a learned potential quenched or annealed and DFT relaxed. The learned potential PET-MAD searched the bonds, and r²SCAN+rVV10 repeated a few. The other methods are single points at its structures. A molecule H–Y splits across a bond M–X, to give M–Y and X–H. It reacts, with no second one to help it, and energies have no zero-point term. A top is a path's highest saddle, and its barrier counts from the lowest minimum found before it, inside the film. A lowest value is among the few bonds that DFT repeated, and a typical one is a mean over about three near the potential's median. Energies over the free gas include the strain of making room in a cell of fixed volume, which a surface would spare, and which can outweigh the bonds' own energies in a dense film or for a large molecule. At a metal, Y usually ends among several cations, of which M is only one and needn't be the nearest, so a film's different bonds can give much the same products. In a silicate X may have no second Si, so that the reaction there cuts no bridge between two Si. These reactions missed our thin check against measurements: the lowest energies of reaction were about 1.1 eV (530%) too low, the measured ones lay between our lowest and typical ones, and one of three orders was wrong. In small molecules all four functionals put such tops about 0.2 eV (15%) under CCSD(T)'s, so their agreement doesn't bound the error. A typical value is also unsure by about 0.2 eV (11 to 27%), from the choice of bonds. In films with a metal, a harder search moved values by up to 0.4 eV (about half their size), and a large molecule's typical ones by far more."], "members": [{"member": "Si–C", "r²SCAN+rVV10": -1.84, "r²SCAN": -1.6, "rev-vdW-DF2": -1.69, "PBE0-D3(BJ)": -1.75}, {"member": "Si–O", "r²SCAN+rVV10": -1.05, "r²SCAN": -0.79, "rev-vdW-DF2": -0.71, "PBE0-D3(BJ)": -1.18}], "agreement": {"margin": 0.1, "all methods": {"on_each_member's_sign": {"agree": 2, "disagree": 0}, "on_each_pair's_order": {"agree": 1, "disagree": 0}}, "r²SCAN against r²SCAN+rVV10": {"on_each_member's_sign": {"agree": 2, "disagree": 0}, "on_each_pair's_order": {"agree": 1, "disagree": 0}, "mean_difference": 0.25, "mean_absolute_difference_as_percent_of_the_mean_size": 17.3, "mean_absolute_difference_in_changes_between_members_as_percent_of_their_mean_size": 2.5}, "rev-vdW-DF2 against r²SCAN+rVV10": {"on_each_member's_sign": {"agree": 2, "disagree": 0}, "on_each_pair's_order": {"agree": 1, "disagree": 0}, "mean_difference": 0.245, "mean_absolute_difference_as_percent_of_the_mean_size": 17.0, "mean_absolute_difference_in_changes_between_members_as_percent_of_their_mean_size": 24.1}, "PBE0-D3(BJ) against r²SCAN+rVV10": {"on_each_member's_sign": {"agree": 2, "disagree": 0}, "on_each_pair's_order": {"agree": 1, "disagree": 0}, "mean_difference": -0.02, "mean_absolute_difference_as_percent_of_the_mean_size": 7.6, "mean_absolute_difference_in_changes_between_members_as_percent_of_their_mean_size": 27.8}}}, {"quantity": "a typical top over the free gas, in eV", "methods_and_checks": ["Plane-wave PAW DFT in VASP 6.6.1, at Γ, in periodic amorphous cells with no surface, which a learned potential quenched or annealed and DFT relaxed. The learned potential PET-MAD searched the bonds, and r²SCAN+rVV10 repeated a few. The other methods are single points at its structures. A molecule H–Y splits across a bond M–X, to give M–Y and X–H. It reacts, with no second one to help it, and energies have no zero-point term. A top is a path's highest saddle, and its barrier counts from the lowest minimum found before it, inside the film. A lowest value is among the few bonds that DFT repeated, and a typical one is a mean over about three near the potential's median. Energies over the free gas include the strain of making room in a cell of fixed volume, which a surface would spare, and which can outweigh the bonds' own energies in a dense film or for a large molecule. At a metal, Y usually ends among several cations, of which M is only one and needn't be the nearest, so a film's different bonds can give much the same products. In a silicate X may have no second Si, so that the reaction there cuts no bridge between two Si. These reactions missed our thin check against measurements: the lowest energies of reaction were about 1.1 eV (530%) too low, the measured ones lay between our lowest and typical ones, and one of three orders was wrong. In small molecules all four functionals put such tops about 0.2 eV (15%) under CCSD(T)'s, so their agreement doesn't bound the error. A typical value is also unsure by about 0.2 eV (11 to 27%), from the choice of bonds. In films with a metal, a harder search moved values by up to 0.4 eV (about half their size), and a large molecule's typical ones by far more."], "members": [{"member": "Si–C", "note": "It's over 3 bonds.", "r²SCAN+rVV10": 3.24, "r²SCAN": 3.55, "rev-vdW-DF2": 3.28, "PBE0-D3(BJ)": 3.3}, {"member": "Si–O", "note": "It's over 3 bonds. M and X stay bonded at 1 of them.", "r²SCAN+rVV10": 1.66, "r²SCAN": 1.98, "rev-vdW-DF2": 1.72, "PBE0-D3(BJ)": 1.62}], "agreement": {"margin": 0.1, "all methods": {"on_each_member's_sign": {"agree": 2, "disagree": 0}, "on_each_pair's_order": {"agree": 1, "disagree": 0}}, "r²SCAN against r²SCAN+rVV10": {"on_each_member's_sign": {"agree": 2, "disagree": 0}, "on_each_pair's_order": {"agree": 1, "disagree": 0}, "mean_difference": 0.315, "mean_absolute_difference_as_percent_of_the_mean_size": 12.9, "mean_absolute_difference_in_changes_between_members_as_percent_of_their_mean_size": 0.6}, "rev-vdW-DF2 against r²SCAN+rVV10": {"on_each_member's_sign": {"agree": 2, "disagree": 0}, "on_each_pair's_order": {"agree": 1, "disagree": 0}, "mean_difference": 0.05, "mean_absolute_difference_as_percent_of_the_mean_size": 2.0, "mean_absolute_difference_in_changes_between_members_as_percent_of_their_mean_size": 1.3}, "PBE0-D3(BJ) against r²SCAN+rVV10": {"on_each_member's_sign": {"agree": 2, "disagree": 0}, "on_each_pair's_order": {"agree": 1, "disagree": 0}, "mean_difference": 0.01, "mean_absolute_difference_as_percent_of_the_mean_size": 2.0, "mean_absolute_difference_in_changes_between_members_as_percent_of_their_mean_size": 6.3}}}, {"quantity": "a typical barrier, in eV", "methods_and_checks": ["Plane-wave PAW DFT in VASP 6.6.1, at Γ, in periodic amorphous cells with no surface, which a learned potential quenched or annealed and DFT relaxed. The learned potential PET-MAD searched the bonds, and r²SCAN+rVV10 repeated a few. The other methods are single points at its structures. A molecule H–Y splits across a bond M–X, to give M–Y and X–H. It reacts, with no second one to help it, and energies have no zero-point term. A top is a path's highest saddle, and its barrier counts from the lowest minimum found before it, inside the film. A lowest value is among the few bonds that DFT repeated, and a typical one is a mean over about three near the potential's median. Energies over the free gas include the strain of making room in a cell of fixed volume, which a surface would spare, and which can outweigh the bonds' own energies in a dense film or for a large molecule. At a metal, Y usually ends among several cations, of which M is only one and needn't be the nearest, so a film's different bonds can give much the same products. In a silicate X may have no second Si, so that the reaction there cuts no bridge between two Si. These reactions missed our thin check against measurements: the lowest energies of reaction were about 1.1 eV (530%) too low, the measured ones lay between our lowest and typical ones, and one of three orders was wrong. In small molecules all four functionals put such tops about 0.2 eV (15%) under CCSD(T)'s, so their agreement doesn't bound the error. A typical value is also unsure by about 0.2 eV (11 to 27%), from the choice of bonds. In films with a metal, a harder search moved values by up to 0.4 eV (about half their size), and a large molecule's typical ones by far more."], "members": [{"member": "Si–C", "note": "It's over 3 bonds.", "r²SCAN+rVV10": 2.58, "r²SCAN": 2.59, "rev-vdW-DF2": 2.56, "PBE0-D3(BJ)": 2.63}, {"member": "Si–O", "note": "It's over 3 bonds. M and X stay bonded at 1 of them.", "r²SCAN+rVV10": 1.68, "r²SCAN": 1.71, "rev-vdW-DF2": 1.68, "PBE0-D3(BJ)": 1.63}], "agreement": {"margin": 0.1, "all methods": {"on_each_member's_sign": {"agree": 2, "disagree": 0}, "on_each_pair's_order": {"agree": 1, "disagree": 0}}, "r²SCAN against r²SCAN+rVV10": {"on_each_member's_sign": {"agree": 2, "disagree": 0}, "on_each_pair's_order": {"agree": 1, "disagree": 0}, "mean_difference": 0.02, "mean_absolute_difference_as_percent_of_the_mean_size": 0.9, "mean_absolute_difference_in_changes_between_members_as_percent_of_their_mean_size": 2.2}, "rev-vdW-DF2 against r²SCAN+rVV10": {"on_each_member's_sign": {"agree": 2, "disagree": 0}, "on_each_pair's_order": {"agree": 1, "disagree": 0}, "mean_difference": -0.01, "mean_absolute_difference_as_percent_of_the_mean_size": 0.5, "mean_absolute_difference_in_changes_between_members_as_percent_of_their_mean_size": 2.2}, "PBE0-D3(BJ) against r²SCAN+rVV10": {"on_each_member's_sign": {"agree": 2, "disagree": 0}, "on_each_pair's_order": {"agree": 1, "disagree": 0}, "mean_difference": 0.0, "mean_absolute_difference_as_percent_of_the_mean_size": 2.3, "mean_absolute_difference_in_changes_between_members_as_percent_of_their_mean_size": 11.1}}}, {"quantity": "a typical energy of reaction, in eV", "methods_and_checks": ["Plane-wave PAW DFT in VASP 6.6.1, at Γ, in periodic amorphous cells with no surface, which a learned potential quenched or annealed and DFT relaxed. The learned potential PET-MAD searched the bonds, and r²SCAN+rVV10 repeated a few. The other methods are single points at its structures. A molecule H–Y splits across a bond M–X, to give M–Y and X–H. It reacts, with no second one to help it, and energies have no zero-point term. A top is a path's highest saddle, and its barrier counts from the lowest minimum found before it, inside the film. A lowest value is among the few bonds that DFT repeated, and a typical one is a mean over about three near the potential's median. Energies over the free gas include the strain of making room in a cell of fixed volume, which a surface would spare, and which can outweigh the bonds' own energies in a dense film or for a large molecule. At a metal, Y usually ends among several cations, of which M is only one and needn't be the nearest, so a film's different bonds can give much the same products. In a silicate X may have no second Si, so that the reaction there cuts no bridge between two Si. These reactions missed our thin check against measurements: the lowest energies of reaction were about 1.1 eV (530%) too low, the measured ones lay between our lowest and typical ones, and one of three orders was wrong. In small molecules all four functionals put such tops about 0.2 eV (15%) under CCSD(T)'s, so their agreement doesn't bound the error. A typical value is also unsure by about 0.2 eV (11 to 27%), from the choice of bonds. In films with a metal, a harder search moved values by up to 0.4 eV (about half their size), and a large molecule's typical ones by far more."], "members": [{"member": "Si–C", "note": "It's over 3 bonds.", "r²SCAN+rVV10": 1.57, "r²SCAN": 1.88, "rev-vdW-DF2": 1.64, "PBE0-D3(BJ)": 1.56}, {"member": "Si–O", "note": "It's over 3 bonds. M and X stay bonded at 1 of them.", "r²SCAN+rVV10": 0.9, "r²SCAN": 1.19, "rev-vdW-DF2": 1.08, "PBE0-D3(BJ)": 0.77}], "agreement": {"margin": 0.1, "all methods": {"on_each_member's_sign": {"agree": 2, "disagree": 0}, "on_each_pair's_order": {"agree": 1, "disagree": 0}}, "r²SCAN against r²SCAN+rVV10": {"on_each_member's_sign": {"agree": 2, "disagree": 0}, "on_each_pair's_order": {"agree": 1, "disagree": 0}, "mean_difference": 0.3, "mean_absolute_difference_as_percent_of_the_mean_size": 24.3, "mean_absolute_difference_in_changes_between_members_as_percent_of_their_mean_size": 3.0}, "rev-vdW-DF2 against r²SCAN+rVV10": {"on_each_member's_sign": {"agree": 2, "disagree": 0}, "on_each_pair's_order": {"agree": 1, "disagree": 0}, "mean_difference": 0.125, "mean_absolute_difference_as_percent_of_the_mean_size": 10.1, "mean_absolute_difference_in_changes_between_members_as_percent_of_their_mean_size": 16.4}, "PBE0-D3(BJ) against r²SCAN+rVV10": {"on_each_member's_sign": {"agree": 2, "disagree": 0}, "on_each_pair's_order": {"agree": 1, "disagree": 0}, "mean_difference": -0.07, "mean_absolute_difference_as_percent_of_the_mean_size": 5.7, "mean_absolute_difference_in_changes_between_members_as_percent_of_their_mean_size": 17.9}}}]}